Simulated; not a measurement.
{"formula": "Sr2ScVO6", "space_group": "Fm-3m", "property": "effective masses", "method": {"name": "r²SCAN without spin–orbit coupling or phonons, as the bare bands' conductivity masses, averaged over each edge's carriers at 300 K", "program": "The DFT code and BoltzTraP2 26.3.1", "known_error": "In our tests against HSE06 with spin–orbit coupling, r²SCAN's mean masses were 8% off for the electrons of 12 semiconductors and 13% off for the holes of nine, which were mostly too light."}, "notes": ["The distance to the next band is the least at one k-point, among the states within 0.1 eV of the edge.", "The remaining notes are on the crystal's structure and ground state.", "The gap in r²SCAN is typically 20 to 30% too narrow, by our tests."], "structure": {"cell": {"a": 7.877}, "sites": [["Sr", "8c", 0.25, 0.25, 0.25], ["Sc", "4a", 0, 0, 0], ["V", "4b", 0.5, 0.5, 0.5], ["O", "24e", 0.2624, 0, 0]], "relaxed_in": "r²SCAN", "starting_structure": "a calculated one from the Alexandria database"}, "values": {"electron_mass_mₑ": 1.0, "electron_density_of_states_mass_mₑ": 4.0, "effective_density_of_conduction_states_at_300_K_per_cm3": 2e+20, "conduction_bottom_at": "X", "distance_to_the_next_conduction_band_eV": 0.0, "hole_mass_mₑ": 2.0, "hole_density_of_states_mass_mₑ": 5.5, "effective_density_of_valence_states_at_300_K_per_cm3": 3.2e+20, "valence_top_at": "Γ", "distance_to_the_next_valence_band_eV": 0.0}, "ground_state": {"method": "r²SCAN", "program": "dft", "energy_above_hull_meV_per_atom": 66, "magnetic_order": "none"}, "notes_on_the_results": {"notes": ["Three bands meet at the valence top, to within 5 meV."]}, "run_times": {"this_property": ["r²SCAN single point with band energies, 4 runs (10 atoms, 4×4×4 k-mesh): from 5 s (bands at 1 k-point) to 10 s (bands at 117 k-points) on 4 vCPUs (AMD EPYC), summing to 29 s.", "r²SCAN single point with band energies, 3 runs (10 atoms, 4×4×4 k-mesh): from 6 s (bands at 211 k-points) to 9 s (bands at 320 k-points) on 16 vCPUs (AMD EPYC), summing to 23 s.", "BoltzTraP2, band interpolation and Boltzmann transport (10 atoms, 9 bands, 340 irreducible k-points): 23 s on 4 vCPUs (AMD EPYC).", "Together these used 9.6 vCPU-minutes."]}}